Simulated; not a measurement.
{"formula": "BaGaAs", "space_group": "Cm", "property": "band gap", "method": {"name": "HSE06, without phonons or spin–orbit coupling, but for the values that name the coupling", "program": "dft", "known_error": "In our tests on 27 semiconductors to which it gave under 1 eV, HSE06 missed the measured gap by 0.2 eV on average."}, "notes": ["Coordinates of k are in the reciprocal axes of the conventional cell."], "structure": {"cell": {"a": 11.878, "b": 4.436, "c": 6.83, "beta": 108.18}, "sites": [["Ba", "2a", 0, 0, 0], ["Ba", "2a", 0.3454, 0, 0.4294], ["Ga", "2a", 0.0735, 0, 0.5478], ["Ga", "2a", 0.6482, 0, 0.7836], ["As", "2a", 0.2746, 0, 0.8803], ["As", "2a", 0.6287, 0, 0.3663]], "relaxed_in": "r²SCAN+rVV10", "starting_structure": "a calculated one from the Alexandria database"}, "values": {"band_gap_eV": 0.56, "gap_type": "indirect", "valence_top_at": "zone-boundary point k = (1, 0, 0)", "conduction_bottom_at": "zone-boundary point k = (0, 0, 0.5)", "least_direct_gap_eV": 1.14, "least_direct_gap_at": "zone-boundary point k = (1, 0, −0.5)", "band_gap_with_spin_orbit_eV": 0.55}, "ground_state": {"method": "r²SCAN+rVV10", "program": "dft", "energy_above_hull_meV_per_atom": 116, "band_gap_eV": 0.34, "magnetic_order": "none"}, "notes_on_the_results": {"notes": ["The gap with spin–orbit coupling is HSE06's, less the 0.01 eV that the coupling takes from the gap in r²SCAN on this structure."]}, "run_times": {"this_property": ["HSE06 single point with band energies (6 atoms, 100 k-points, bands at 8 k-points): 43 s on 16 vCPUs (Intel Xeon).", "r²SCAN single point, 2 runs (6 atoms): 10 s (50 k-points) and 23 s (240 k-points) on 4 vCPUs (Intel Xeon).", "r²SCAN single point with band energies (6 atoms, 135 k-points, bands at 206 k-points): 20 s on 16 vCPUs (Intel Xeon).", "r²SCAN single point with band energies, 2 runs (6 atoms, 135 k-points): 17 s (bands at 22 k-points) and 23 s (bands at 39 k-points) on 4 vCPUs (Intel Xeon).", "r²SCAN+SOC single point with band energies (6 atoms, 100 k-points, with a search for the band edges over many further k-points): 43 s on 16 vCPUs (Intel Xeon).", "Together these used 33 vCPU-minutes.", "Of these, the runs added for a study of the band edges with spin–orbit coupling (methods run: r²SCAN, r²SCAN+SOC) used 22 vCPU-minutes.", "A calculation may also rest on runs that weren't added for it."]}}